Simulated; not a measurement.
{"formula": "Cs2PbCl2F2", "space_group": "I4/mmm", "property": "refractive index and optical absorption", "method": {"name": "r²SCAN with spin–orbit coupling, by independent particles, with the shift that would give HSE06's gap without the coupling, and without excitons, local fields or phonons", "program": "dft", "known_error": "In our tests it missed 15 measured gaps of compounds of Tl, Pb or Bi by 0.4 eV on average, mostly too low, and eight refractive indices were 4% too high."}, "notes": ["Each transition is smeared by 0.1 eV, which limits how well an onset is placed.", "In our tests on five halides of Tl or Pb, HSE06's gap with the coupling was 0.4 to 1.0 eV narrower than the measured one.", "The remaining notes are on the crystal's structure and ground state.", "Without spin–orbit coupling, the gap in r²SCAN+rVV10 of a halide of Tl or Pb is typically about 10% too narrow.", "With spin–orbit coupling a gap in r²SCAN+rVV10 is usually too narrow, so it needn't be nearer the real one than the gap without."], "values": {"refractive_index_at_long_wavelengths": 1.75, "electronic_permittivity": 3.05, "refractive_index_at_589_nm": 1.79, "refractive_index_at_589_nm_by_polarisation": {"across c": 1.75, "along c": 1.87}, "birefringence_at_long_wavelengths": 0.107, "birefringence_at_589_nm": 0.121, "abbe_number": 22, "onset_of_direct_absorption_at_1_per_μm_eV": 3.52, "onset_above_band_gap_eV": 0.0, "onset_of_direct_absorption_at_10_per_μm_eV": 4.8, "direct_absorption_at_589_nm_per_μm": 0, "efficiency_of_an_ideal_solar_cell_0.5_μm_thick_by_direct_absorption_percent": 1.2}, "structure": {"cell": {"a": 4.868, "c": 17.085}, "sites": [["Cs", "4e", 0, 0, 0.3695], ["Pb", "2a", 0, 0, 0], ["Cl", "4e", 0, 0, 0.1689], ["F", "4c", 0, 0.5, 0]], "relaxed_in": "r²SCAN+rVV10", "starting_structure": "a calculated one, made by putting other elements into a structure from the Materials Project or the Crystallography Open Database and relaxing it with the learned potential PET-OMat"}, "ground_state": {"method": "r²SCAN+rVV10", "program": "dft", "energy_above_hull_meV_per_atom": 29, "magnetic_order": "none"}, "notes_on_the_results": {"notes": ["Every transition is moved up by 0.62 eV, which without the coupling would make the least direct gap 4.36 eV, as in HSE06. The coupling narrows r²SCAN's least direct gap by 0.85 eV, to 2.89 eV, which the shift makes 3.52 eV. It narrows r²SCAN's band gap by 0.84 eV, and the same change turns the 4.36 eV in HSE06 into 3.52 eV.", "The polarisations' onsets lie close together: their spread, from where one reaches 1 per μm to where all do, is 0.03 eV.", "Up to 11 eV, the mean ε₂, smoothed by 0.1 eV, has 5 peaks, of which the lowest in energy and the most prominent are 1.4 at 5.1 eV, 2.6 at 6.5 eV, 2.1 at 9.0 eV and 2.7 at 10.2 eV.", "Without the coupling, by the same functional and shift, absorption would reach 1 per μm at 4.36 eV, which is at its band gap of 4.36 eV; the spread between polarisations would be 0.84 eV; the index at 589 nm would be 1.76; the Abbe number would be 29.7; a film's efficiency would be 0.0%."]}, "run_times": {"this_property": ["r²SCAN single point, 2 runs (7 atoms): 7 s (75 k-points) and 11 s (243 k-points) on 4 vCPUs (Intel Xeon).", "r²SCAN single point with band energies, 2 runs (7 atoms, 75 k-points): 8 s (bands at 15 k-points) and 10 s (bands at 51 k-points) on 4 vCPUs (Intel Xeon).", "HSE06 single point with band energies (7 atoms, 32 k-points, bands at 1 k-point): 10 s on 16 vCPUs (Intel Xeon).", "r²SCAN+SOC single point with band energies (7 atoms, 75 k-points, with a search for the band edges over many further k-points): 7 s on 16 vCPUs (Intel Xeon).", "r²SCAN+SOC single point with independent-particle optics (7 atoms, 72 k-points, 9,000-point k-mesh for the optics, 134 bands): 6.4 min on 16 vCPUs (Intel Xeon).", "r²SCAN single point with independent-particle optics (7 atoms, 72 k-points, 9,000-point k-mesh for the optics, 67 bands): 61 s on 16 vCPUs (Intel Xeon).", "r²SCAN single point with independent-particle optics (7 atoms, 100 k-points, 50-point k-mesh for the optics, 67 bands, k·p interpolation between the k-points): 31 s on 4 vCPUs (Intel Xeon).", "Together these used 2.1 vCPU-hours."]}}